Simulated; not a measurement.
{"formula": "Al2(CN2)3", "space_group": "R-3c", "property": "point defect", "of": {"defect": "O on N's site"}, "method": {"name": "DD-RSH-CAM supercell at one k-point, with the atoms held where r²SCAN left them after a search in PBEsol, and corrected for its size", "program": "VASP 6.6.1, with our DFT code for the band gap and the permittivities, and pydefect 0.10.1 for the correction", "known_error": "Seventeen donors' levels were 0.19 eV from measured ones on average, but the six deeper than 0.1 eV were 0.4 off and the worst 1.7."}, "notes": ["Charges from +1 to −3 were calculated, in a supercell of 88 atoms whose images lie 10.9 Å apart. There, at one mean-value k-point, away from Γ, VASP relaxed 17 defect structures with PBEsol, and then, with r²SCAN, the best at each charge that the defect held. A relaxation stops, often at its first step in the second functional, once it is predicted to gain under 4 meV more in the first or 8 meV in the second, and that gain is counted. One that runs out of steps may have up to 50 meV left. The size correction (after Kumagai and Oba) uses a static permittivity of 5.9 to 14.1 by axis.", "Only the nearest neighbours are listed, so longer bonds may be left out.", "The remaining notes are on the crystal's structure and ground state.", "The gap in r²SCAN is typically 20 to 30% too narrow, by our tests."], "caution": "Some of these results are doubtful; see the notes after them.", "values": {"host_band_gap_eV": 5.56, "stable_charges": [1, 0, -1], "further_charges_may_be_stable": true, "transition_levels": [{"charges": "+1/0", "above_valence_band_eV": 3.76, "below_conduction_band_eV": 1.79}, {"charges": "0/-1", "above_valence_band_eV": 3.81, "below_conduction_band_eV": 1.74}]}, "structure": {"cell": {"a": 5.429, "c": 27.472}, "sites": [["Al", "12c", 0, 0, 0.1652], ["C", "18e", 0.3137, 0, 0.25], ["N", "36f", 0.001, 0.3874, 0.54]], "relaxed_in": "r²SCAN", "starting_structure": "a calculated one from the Alexandria database"}, "ground_state": {"method": "r²SCAN", "program": "our DFT code", "energy_above_hull_meV_per_atom": 70, "magnetic_order": "none"}, "notes_on_the_results": {"notes": ["VASP then ran DD-RSH-CAM on five of the defect's structures and on the perfect cell, with the atoms held. Those are the states that were stable in r²SCAN or might become so, and the hybrid hasn't tested any other charge. The valence-band top is the perfect cell's highest level, moved by r²SCAN's step from its k-point to the true top, and the gap of 5.6 eV is DD-RSH-CAM's by our DFT code. DD-RSH-CAM's share of exact exchange falls from 100% at short range to 28% at long range, which is the inverse of the crystal's electronic permittivity, and is half way between at 0.3 Å.", "A charge of −2 isn't counted, since in r²SCAN the last carrier at −2 lies on the host, and is repelled by the defect.", "As the Fermi level rises through the gap, the defect's charge seems to go from +1 to 0, then −1, then −2. (+1/0) lies 3.76 eV above the valence-band top and 1.79 eV below the conduction-band bottom. (0/−1) lies 3.81 eV above the valence-band top and 1.74 eV below the conduction-band bottom. (−1/−2) isn't settled, and came out 4.85 eV above the valence-band top and 0.70 eV below the conduction-band bottom.", "Counting from the valence-band top, the study from r²SCAN's energies, in HSE06's gap of 4.2 eV, has (+1/0) at 2.85 eV; (0/−1) at 2.95 eV; (−1/−2) at 4.00 eV. That puts (+1/0) 1.32 eV, (0/−1) 1.22 eV and (−1/−2) 0.17 eV below HSE06's conduction-band bottom. Not all of that study's levels are settled.", "At a charge of +1, it has 1 C at 1.21 Å, where N had 1 C at 1.22 Å. At a charge of 0, with one unpaired electron and 62% of the atoms' spin on one C, it has 1 C at 1.32 Å and 2 Al at 1.99 to 2.02 Å, where N had 1 C at 1.22 Å and 2 Al at 1.98 to 2.04 Å. At a charge of −1, it has 1 C at 1.35 Å and 1 Al at 1.90 Å, where N had 1 C at 1.22 Å and 1 Al at 1.98 Å, and 2 C atoms have moved 0.7 to 0.9 Å off their sites. At a charge of −2, with one unpaired electron and 49% of the atoms' spin on one C, it has 1 C at 1.43 Å and 2 Al at 1.89 to 1.98 Å, where N had 1 C at 1.22 Å and 2 Al at 1.98 to 2.04 Å, and 2 C atoms have moved 0.7 to 1.0 Å off their sites.", "At a charge of −1, DD-RSH-CAM leaves a force of 1.3 eV/Å, net of any in the perfect cell, on an atom, so that state might gain up to some tenths of an eV by relaxing.", "The charge 0 is stable by only 0.03 eV, which is within this method's error, so it may not be stable at all."]}, "run_times": {"this_property": ["Our DFT code, r²SCAN DFPT permittivity and Born charges with their ground state (22 atoms, 49 k-points, further k-points of its own for the field's response): 12 s on 16 vCPUs (AMD EPYC).", "Our DFT code, RPA@r²SCAN dielectric matrix at one q-point with its ground state (22 atoms, 4 k-points, 975 empty bands, 150 eV screening cutoff): 33 s on 16 vCPUs (AMD EPYC).", "Our DFT code, DD-RSH-CAM single point (22 atoms, 25 k-points): 13 s on 16 vCPUs (AMD EPYC).", "Our DFT code, DD-RSH-CAM's screened stand-in single point with band energies (22 atoms, 25 k-points, bands at 2 k-points): 43 s on 16 vCPUs (AMD EPYC).", "Our DFT code, r²SCAN single point (22 atoms, 49 k-points): 4 s on 4 vCPUs (AMD EPYC 9R45).", "Our DFT code, HSE06 single point with band energies (22 atoms, 25 k-points, bands at 2 k-points): 28 s on 16 vCPUs (AMD EPYC).", "Our DFT code, r²SCAN single point with band energies (22 atoms, 108 k-points, bands at 4 k-points): 8 s on 4 vCPUs (AMD EPYC).", "Our DFT code, r²SCAN DFPT Γ-point phonons, permittivity and Born charges with their ground state (22 atoms, 49 k-points, further k-points of its own for the field's response): 25 s on 16 vCPUs (AMD EPYC).", "pydefect, finite-size charge corrections, 22 runs: 2 to 3 s each on 4 vCPUs (AMD EPYC), summing to 49 s.", "Its runs, timed or not, include those on the perfect crystal, and the semilocal search for the defect's structures."]}}